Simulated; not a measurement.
{"film": "amorphous SrTiO₃", "guest": "Be", "method": "Plane-wave PAW DFT in our DFT code, at Γ, in fixed periodic cells with one added atom of the guest. Many starts were proposed by a learned potential, and r²SCAN found every structure here, with a cutoff of 330 eV, coarse grids and a held total spin. Energies are single points at those structures, with a free spin and the program's search for lower electronic states, in r²SCAN, r²SCAN+rVV10 and PBEsol at 570 eV, and in HSE06 and DD-PBE0 at 510 eV. (The cutoffs are smooth, and the program's warnings quote their upper ends, 10% higher.) Another method may prefer another site, spin or path than r²SCAN's. DD-PBE0 is PBE0 with 1/ε∞ of exact exchange, here 0.26. A full shell with a wide gap was tested for a magnetic state only in r²SCAN. There is no spin–orbit coupling, and no thermal or zero-point term. A cell's highest filled and lowest empty Kohn–Sham levels are given where they lie at the guest, shifted for its images, which can put them outside the gap.", "cells": "The film is modelled by 6 periodic cells, with no surface, which were chosen from 8 for a low energy and a wide gap. First the learned potential PET-MAD-S 1.6 quenched them from the melt at a median rate of about 60 K/ps, with springs to keep hot anions from pairing. r²SCAN, in an earlier build of our DFT code, then aged each by keeping whichever of over 100 local disturbances lowered it, and r²SCAN+rVV10 relaxed it to zero stress. This record uses 2 of them.", "check_against_measurements": "We found no measured energy of solution or charge level to check these against. Ten ions' bonds in silica, two silicate glasses and As₂Se₃ were a mean of 3.7% from those in X-ray absorption, and mostly too long, which missed our mark of 3%. The measured ions have compensating charges nearby, which these lack, and six are in a glass of another composition.", "known_errors": "Cells scatter by a median 0.14 eV, and in 10 trials another seed's first search moved the stablest energy by a mean of 0.15 eV (each about 6% of a typical one), and at worst by 0.65 eV. In cells four times as large, 9 energies at charge +1 moved by a mean of 0.02 eV (about 1%), 16 at +2 by 0.10 eV (2%), and 10 at higher charges by 0.25 eV (5%), and at worst by 0.53 eV. About a tenth of charged sites have a potential that is centred away from the guest, and can be further off. VASP's r²SCAN, at the same structures, differed from 21 energies of solution by a mean of 0.04 eV (1.5%). A search twice as hard found a site over 0.1 eV lower for 16 of 81 charges, and ended that much higher for 3. Real films have rarer and deeper sites, and other defects, than a few small cells do, and their density may differ.", "film_alone": {"atoms_in_a_cell": {"O": 63, "Sr": 21, "Ti": 21}, "density_g_per_cm3": 4.22, "r²SCAN_permittivity_at_Γ_as_a_median_of_three_cells": {"static": 15.32, "optical": 3.8}, "gap_at_Γ_eV": {"r²SCAN": 3.57, "r²SCAN+rVV10": 3.56, "PBEsol": 3.17, "HSE06": 4.8, "DD-PBE0": 5.67}}, "definitions": "An energy of solution is that of moving one atom from its own crystal (hcp Be, relaxed in each semilocal method on a dense mesh), or from the vacuum, to the lowest site found in a cell. Any electrons go to or from the middle of that method's gap. A real contact sets another Fermi level, and each eV higher adds the charge × 1 eV, so a negative energy needn't mean that the metal dissolves. A charge is the whole cell's, and needn't be the guest's oxidation state. Its images are corrected by Kumagai and Oba's scheme. Charges from 0 to +2 were tried. A learned potential relaxed over 100 starts in a cell, in its voids and its bonds, and at each charge r²SCAN relaxed the lowest few and some others. In cell 1 r²SCAN also started from low sites found there for Ge. In cell 2 r²SCAN also started from low sites found there for V and Ge. The guest replaces no atom, so a slow reaction with the film could end lower. A charge has values only if r²SCAN leaves no loose electron, hole or spin in the film in at least half of the cells, though the film's own bonds may take up or give a pair of electrons. A level under 0 or over the gap lies in a band. Two of the film's atoms count as bonded up to 0.33 Å over their covalent radii's sum, unless both are Si, Ge, B or P and they share two or more N, O or C neighbours. A bond is listed as broken or made only if their distance also changes by over 0.5 Å, and a metal's contacts with metals, Si or Ge aren't listed.", "stablest_charge_at_mid-gap": {"r²SCAN": "+2", "r²SCAN+rVV10": "+2", "PBEsol": "+2", "HSE06": "+2", "DD-PBE0": "+2"}, "its_mean_energy_of_solution_eV": {"from_its_crystal": {"r²SCAN": -3.6, "r²SCAN+rVV10": -3.64, "PBEsol": -3.28}, "from_the_free_atom": {"r²SCAN": -7.4, "r²SCAN+rVV10": -7.52, "PBEsol": -7.27, "HSE06": -7.55, "DD-PBE0": -7.59}}, "methods_agree_on": {"the_sign_from_its_crystal": true, "the_sign_from_the_free_atom": true}, "by_charge": {"+2": {"mean_from_its_crystal_eV": {"r²SCAN": -3.6, "r²SCAN+rVV10": -3.64, "PBEsol": -3.28}, "mean_from_the_free_atom_eV": {"r²SCAN": -7.4, "r²SCAN+rVV10": -7.52, "PBEsol": -7.27, "HSE06": -7.55, "DD-PBE0": -7.59}, "r²SCAN_lowest_sites": {"cell 1": {"from_its_crystal_eV": -3.73, "charge_correction_in_that_eV": 0.37, "film's_bonds_changed": {"broken": {"Sr–O": 4, "Ti–O": 1}, "made": {"Sr–O": 2, "Ti–O": 1}}, "neighbours_Å": "O 1.60, O 1.65, O 1.66, O 1.68", "guest's_Bader_charge_e": 1.76, "cell's_moment_μB": 0, "atoms_within_3.6_Å_of_the_guest_xyz": "O -0.94 -0.04 -1.29; O -1.09 0.29 1.20; O 0.93 -1.37 0.16; O 1.26 1.10 -0.05; Ti 2.58 -0.75 0.76; Ti 0.62 2.66 -0.77; Sr 0.55 -1.74 -2.33; Sr -0.15 -1.48 2.59; Ti -1.72 1.98 1.55; O -1.00 2.90 -0.06; Ti -1.27 0.96 -2.78; O 2.19 -0.45 2.46; Sr -3.17 -0.97 -0.74; O 0.15 2.27 -2.54"}, "cell 2": {"from_its_crystal_eV": -3.48, "charge_correction_in_that_eV": 0.44, "film's_bonds_changed": {"broken": {"Sr–O": 3}, "made": {"Sr–O": 1}}, "neighbours_Å": "O 1.51, O 1.54, O 1.56", "guest's_Bader_charge_e": 1.75, "cell's_moment_μB": 0, "atoms_within_3.6_Å_of_the_guest_xyz": "O 0.27 -0.52 -1.39; O -1.36 -0.23 0.67; O 1.17 0.30 0.99; Ti -0.14 0.10 2.43; O -0.85 2.21 1.54; Ti 0.80 0.53 -2.84; O 0.40 2.21 -2.16; Ti 0.86 -2.40 -1.81; Ti -2.48 1.36 1.39; Sr -2.23 -2.38 -0.26; O 0.16 -1.65 2.86; O 0.97 -3.24 -0.27; Sr 2.40 -2.04 1.34; Sr 3.31 0.78 -0.38"}}}}, "charges_with_no_value": {"0": "In r²SCAN an electron lies in the film, away from the guest, in most or all of the cells.", "+1": "In r²SCAN an electron lies in the film, away from the guest, in most or all of the cells."}, "run_times": ["the guest's starting places, by geometry alone, 2 runs: 8 to 11 s each on 4 vCPUs (AMD EPYC 9755).", "relaxations with a learned potential, and not DFT, 12 runs (106 atoms): 7 to 13 s each on one shared H100.", "relaxations at each charge, in r²SCAN at the searches' cutoff, in our DFT code, 2 runs (106 atoms): 39 to 46 s each on one H100.", "relaxations at each charge, in r²SCAN at the searches' cutoff, in our DFT code, 3 runs (106 atoms): 2 to 193 s each on 4 vCPUs (AMD EPYC 9755).", "single points in r²SCAN, then r²SCAN+rVV10, then PBEsol, with the search for lower states, in our DFT code, 4 runs (105 to 106 atoms): 117 to 212 s each on 8 vCPUs (AMD EPYC, AMD EPYC 9755).", "single points in HSE06, then DD-PBE0, with the search for lower states, in our DFT code, 2 runs (105 atoms): 17 to 21 s each on one H200.", "relaxations of the film with the guest taken out, in r²SCAN at the searches' cutoff, in our DFT code, 2 runs (105 atoms): 116 to 176 s each on 4 vCPUs (AMD EPYC 9755).", "single points in r²SCAN, with the search for lower states, in our DFT code (105 atoms): 106 s on 8 vCPUs (AMD EPYC 9755).", "single points in HSE06, then DD-PBE0, with the search for lower states, in our DFT code, 2 runs (106 atoms): 18 to 23 s each on one H100.", "the free atom in r²SCAN, in our DFT code (1 atoms): 161 s on 8 vCPUs (AMD EPYC).", "the free atom in r²SCAN+rVV10, in our DFT code (1 atoms): 165 s on 8 vCPUs (AMD EPYC).", "the free atom in PBEsol, in our DFT code (1 atoms): 28 s on 8 vCPUs (AMD EPYC).", "the free atom in HSE06, in our DFT code (1 atoms): 61 s on 8 vCPUs (AMD EPYC).", "the free atom in DD-PBE0, in our DFT code (1 atoms): 61 s on 8 vCPUs (AMD EPYC 9755).", "the guest's own crystal, relaxed in r²SCAN, in our DFT code (2 atoms): 19 s on 8 vCPUs (AMD EPYC).", "the guest's own crystal, relaxed in r²SCAN+rVV10, in our DFT code (2 atoms): 23 s on 8 vCPUs (AMD EPYC).", "the guest's own crystal, relaxed in PBEsol, in our DFT code (2 atoms): 16 s on 8 vCPUs (AMD EPYC)."]}